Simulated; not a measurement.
{"formula": "Sr2InF7", "space_group": "P2_1/c", "property": "Seebeck coefficient against doping and temperature", "of": {"carriers": "holes"}, "method": {"name": "Boltzmann equation at a constant relaxation time, on HSE06's bands with spin–orbit coupling, as our own script fitted them to its levels and r²SCAN's", "program": "The DFT code and BoltzTraP2 26.3.1", "known_error": "In our only tests with gaps over 1 eV in r²SCAN, on three oxides and TiCoSb, whose gaps reach 2.2 eV, it fell short of all 14 measured coefficients, typically by a third. Our checks add no k-points between the lines that a note describes, so a value can occasionally be off by several times what they show, above all where many bands cross near an edge, as in a supercell."}, "notes": ["Each mass is that of one parabolic band with as many holes and the same conductivity or Seebeck coefficient.", "The values without an axis are for grains of all orientations side by side. In so low a symmetry the axes are the conductivity's principal ones, which are found anew at each doping and temperature.", "While one sign of carrier conducts, the coefficient depends on how the relaxation time changes with energy, and not on its length. The second set of values has scattering in proportion to the density of states, which in doped crystals missed measurements by more, nearly always falling short, and sometimes had the wrong sign.", "Doping only moves the Fermi level in the static crystal's bands, which is crude at 10²¹ per cm³. Phonon drag and polarons are left out, and whether the crystal can be so doped or so heated isn't calculated.", "The remaining notes are on the crystal's structure and ground state.", "The gap of a halide in r²SCAN is typically 25 to 35% too narrow, by our tests."], "caution": "Some of these results are doubtful; see the notes after them.", "structure": {"cell": {"a": 5.46, "b": 12.288, "c": 8.302, "beta": 90.65}, "sites": [["Sr", "4e", 0.2366, 0.0622, 0.3244], ["Sr", "4e", 0.2359, 0.7211, 0.4457], ["In", "4e", 0.2795, 0.1251, 0.7874], ["F", "4e", 0.0126, 0.2448, 0.3065], ["F", "4e", 0.0139, 0.1043, 0.5899], ["F", "4e", 0.2003, 0.5419, 0.2879], ["F", "4e", 0.2079, 0.1414, 0.0348], ["F", "4e", 0.368, 0.5729, 0.6256], ["F", "4e", 0.4941, 0.1042, 0.5745], ["F", "4e", 0.4947, 0.229, 0.2981]], "relaxed_in": "r²SCAN", "starting_structure": "a measured one from the Crystallography Open Database"}, "values": {"net_doping_per_cm3": [1e+18, 1e+19, 1e+20, 1e+21], "seebeck_coefficient_microvolt_per_K": {"300 K": [828, 629, 431, 233], "600 K": [867, 669, 470, 271], "900 K": [916, 717, 519, 322]}, "seebeck_coefficient_with_scattering_by_density_of_states_microvolt_per_K": {"300 K": [838, 640, 442, 248], "600 K": [872, 673, 474, 274], "900 K": [901, 702, 504, 305]}, "seebeck_coefficient_by_axis_microvolt_per_K": {"best conducting": {"300 K": [null, null, null, null], "600 K": [null, null, null, null], "900 K": [965, 767, 568, 372]}, "second": {"300 K": [826, 628, 430, 238], "600 K": [899, 701, 502, 304], "900 K": [null, null, null, null]}, "third": {"300 K": [856, 658, 459, 254], "600 K": [861, 662, 464, 263], "900 K": [899, 700, 502, 304]}}, "conductivity_over_relaxation_time_1e18_per_ohm_m_s": {"300 K": [0.00041, 0.004, 0.04, 0.38], "600 K": [0.00028, 0.0028, 0.028, 0.27], "900 K": [0.00024, 0.0024, 0.024, 0.24]}, "conductivity_over_relaxation_time_by_axis_1e18_per_ohm_m_s": {"best conducting": {"300 K": [null, null, null, null], "600 K": [null, null, null, null], "900 K": [0.00028, 0.0028, 0.028, 0.28]}, "second": {"300 K": [0.00034, 0.0034, 0.034, 0.32], "600 K": [0.00027, 0.0027, 0.027, 0.27], "900 K": [null, null, null, null]}, "third": {"300 K": [0.0003, 0.003, 0.03, 0.29], "600 K": [0.00022, 0.0022, 0.022, 0.21], "900 K": [0.00018, 0.0018, 0.018, 0.17]}}, "fermi_level_below_the_valence_band_top_eV": {"300 K": [-0.21, -0.15, -0.09, -0.03], "600 K": [-0.45, -0.33, -0.21, -0.09], "900 K": [-0.7, -0.52, -0.34, -0.16]}, "conductivity_mass_in_electron_masses": {"300 K": [70, 70, 70, 75], "600 K": [100, 100, 100, 100], "900 K": [120, 120, 120, 120]}, "seebeck_mass_in_electron_masses": {"300 K": [13, 13, 13, 13], "600 K": [9.0, 9.0, 9.0, 8.7], "900 K": [8.8, 8.8, 8.8, 8.7]}, "highest_power_factor_over_relaxation_time_1e10_W_per_m_K2_s": {"300 K": 2.1, "600 K": 2.0, "900 K": 2.4}, "doping_at_that_power_factor_per_cm3": {"300 K": 1e+21, "600 K": 1e+21, "900 K": 1e+21}, "seebeck_coefficient_at_that_power_factor_microvolt_per_K": {"300 K": 233, "600 K": 271, "900 K": 322}, "gap_of_these_bands_eV": 7.47}, "ground_state": {"method": "r²SCAN", "program": "dft", "energy_above_hull_meV_per_atom": 0, "magnetic_order": "none"}, "notes_on_the_results": {"notes": ["The holes are so heavy that they may hop rather than move in bands, which the calculation assumes.", "The bands are r²SCAN's, corrected by a fit to HSE06's own levels at 36 k-points. Near the edges the fit misses a point that is left out of it by about 3 meV, on average.", "The bands have a gap of 7.47 eV, against a gap of 6.04 eV in r²SCAN with spin–orbit coupling.", "The sums count the calculated bands' states within 1.2 eV of the band edges, with BoltzTraP2's limit on the Fermi function's argument (fd._FD_XMAX) set to 60. For the second set, our script finds the mean squared velocity at each energy in bins of 0.005 meV, on up to eight randomly shifted k-meshes.", "BoltzTraP2 interpolated the bands from 294 k-points that symmetry leaves distinct, and misses further points near the edges by about 1 meV. The crystal's lattice planes lie up to 12.3 Å apart, so each k-point near a band edge was put on a line of 12 across the zone, at right angles to those planes. As a check, the sums were repeated with lines of half as many, and with a Fourier series that is smoother from one line to the next, each time with other random shifts. That changes the given tables of Seebeck coefficients and conductivities by 4% or less, with a coefficient's size taken as at least 86 μV/K and at most 500. Any that it changes by over 5%, or doesn't give, is null, as is an axis's coefficient wherever its conductivity is. So is any mass or power factor that rests on one, or itself changes by over 10%, or whose best doping isn't settled.", "The highest power factor is sought among the dopings of 10¹⁷ to 10²¹ per cm³ that give the coefficient the carriers' own sign, and leave the Fermi level within 0.5 eV of the gap. At 300, 600 and 900 K it is still rising at one of those limits."]}, "run_times": {"this_property": ["r²SCAN+SOC single point with band energies, 5 runs (40 atoms, 24 k-points): from 50 s (bands at 37 k-points) to 1.7 min (bands at 27 k-points) on 16 vCPUs, summing to 6.6 min.", "Gaussian-process model of a hybrid's correction to the bands, 3 runs: 1 to 2 s each on 4 vCPUs (AMD EPYC), summing to 5 s.", "HSE06+SOC single point with band energies, 5 runs (40 atoms, 8 k-points, bands at 6 k-points, light settings): 1.9 to 8.1 min each on 32 vCPUs, summing to 23 min.", "r²SCAN+SOC single point with band energies, 4 runs (40 atoms, 24 k-points): from 1.9 min (bands at 50 k-points) to 12 min (bands at 51 k-points) on 16 vCPUs (Intel Xeon), summing to 23 min.", "BoltzTraP2, band interpolation and Boltzmann transport, 3 runs (40 atoms, 52 bands): from 1.8 min (213 irreducible k-points) to 1.9 min (294 irreducible k-points) on 4 vCPUs (AMD EPYC), summing to 5.5 min.", "Together these used 20 vCPU-hours."]}}